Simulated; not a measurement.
{"formula": "MgTiIrGa", "space_group": "F-43m", "property": "lattice thermal conductivity", "of": {"temperature_K": 600}, "method": {"name": "the phonons' Boltzmann equation with three-phonon, four-phonon and isotope scattering but none by electrons, and wave-like tunnelling between branches, on forces from r²SCAN", "program": "The DFT code, phono3py 4.13 and FourPhonon 1.3, with our own scripts for the force constants", "known_error": "In our test on six metals, against the lattice's part in published calculations that have the electrons' scattering, three came within 15% and three were about 2 to 4 times too high, and four carbides and nitrides that we checked for their high values were 4 to 9 times too high."}, "notes": ["The crystal is taken as perfectly ordered, and any mixing of its elements on one kind of site, as in a solid solution, would usually lower the conductivity, and greatly if their masses differ widely.", "The conductivity is a mean over directions, for the perfect lattice as it is at 0 K, whether or not that survives to this temperature.", "The force constants were fitted to the forces in 84 randomly displaced supercells, without the long-range forces of Born charges, which need a gap.", "In r²SCAN the crystal has no gap, or one of under 0.1 eV. Heat that electrons carry, which is most of a good metal's, is left out, and so is their scattering of phonons. In our test, InAs, InSb and black phosphorus, whose calculated gaps are under 0.1 eV, came within 13% of their measured conductivities. Cu, TiC and θ-TaN came within 15% of the lattice's part in published calculations that have that scattering, but W was 4 times as high. Al was about 2 to 3.5 times as high as published even without it. TiN, HfN, TaC and NbC, which were checked for their high values, were 4 to 9 times as high as published lattice parts.", "The strongest bonds set the cubic forces' share, which says little of a loosely held atom.", "The carriers' medians are weighted by the heat that each mode carries, and that of the free path needn't be the product of the other two. These medians follow whichever modes still carry the heat, so more scattering can raise them.", "Branches are counted from the lowest at each wavevector.", "The phonons' mesh has 3,375 wavevectors, and a listed mode's share of the heat is that of all its equivalent wavevectors together. The modes nearest Γ also stand for the longer waves that the mesh misses, so their shares, and those of the lowest frequencies, depend on the mesh. The four-phonon rates are sampled at random, so the lifetime and share of a mode that is scattered mostly that way can be far off.", "Tunnelling between branches is in the conductivity, and is left out of the shares of the heat and of the medians.", "The heat capacity and the diffusivity too are the vibrations' alone.", "The supercells' electrons are smeared by 0.2 eV, which weakens any anomaly that comes from the Fermi surface.", "Wavevectors q are in the reciprocal axes of the conventional cell.", "The values leave out spin–orbit coupling."], "caution": "Some of these results are doubtful; see the notes after them.", "structure": {"cell": {"a": 6.247}, "sites": [["Mg", "4a", 0, 0, 0], ["Ti", "4b", 0.5, 0.5, 0.5], ["Ir", "4c", 0.25, 0.25, 0.25], ["Ga", "4d", 0.75, 0.75, 0.75]], "relaxed_in": "r²SCAN", "starting_structure": "a calculated one from the Open Quantum Materials Database"}, "values": {"conductivity_W_per_m_K": 1.7, "isotopically_pure_conductivity_W_per_m_K": 1.7, "conductivity_in_100_nm_grains_W_per_m_K": 1.5, "frequency_below_which_heat_is_carried_in_100_nm_grains_cm-1": {"50%": 58, "90%": 144}, "percent_of_heat_by_the_lowest_three_branches_in_100_nm_grains": 79, "lattice_thermal_diffusivity_mm2_per_s": 0.64, "isochoric_heat_capacity_MJ_per_m3_K": 2.66, "heat_carriers": {"median_free_path_nm": 4.0, "median_speed_km_per_s": 2.2, "median_lifetime_ps": 1.8, "percent_of_heat_capacity_that_carries_half_the_heat": 2.6}, "frequency_below_which_heat_is_carried_cm-1": {"50%": 56, "90%": 137}, "percent_of_heat_by_frequency_cm-1": {"0 to 25": 7, "25 to 50": 33, "50 to 75": 31, "75 to 100": 11, "100 to 125": 7, "125 to 150": 3, "150 to 175": 1, "175 to 200": 0, "200 to 225": 0, "225 to 250": 2, "over 250": 4}, "percent_of_heat_by_branch": {"1": 33, "2": 21, "3": 28, "4": 5, "5": 3, "6": 5, "7 to 12": 6}, "modes_that_carry_the_most_heat": [{"branch": 3, "at": "q = (1/15, 1/15, 1/15)", "equivalent_wavevectors": 8, "frequency_cm-1": 32, "speed_km_per_s": 5.0, "lifetime_ps": 9.1, "percent_of_heat": 4.7}, {"branch": 3, "at": "q = (2/15, 0, 0)", "equivalent_wavevectors": 6, "frequency_cm-1": 30, "speed_km_per_s": 4.0, "lifetime_ps": 18, "percent_of_heat": 4.2}, {"branch": 3, "at": "q = (1/5, 1/15, 1/15)", "equivalent_wavevectors": 24, "frequency_cm-1": 54, "speed_km_per_s": 4.0, "lifetime_ps": 4.0, "percent_of_heat": 2.8}, {"branch": 1, "at": "q = (1/5, 1/15, 1/15)", "equivalent_wavevectors": 24, "frequency_cm-1": 27, "speed_km_per_s": 2.9, "lifetime_ps": 6.7, "percent_of_heat": 2.5}, {"branch": 1, "at": "q = (4/15, 2/15, 0)", "equivalent_wavevectors": 24, "frequency_cm-1": 32, "speed_km_per_s": 3.3, "lifetime_ps": 5.2, "percent_of_heat": 2.1}, {"branch": 3, "at": "q = (2/15, 2/15, 0)", "equivalent_wavevectors": 12, "frequency_cm-1": 49, "speed_km_per_s": 4.2, "lifetime_ps": 4.6, "percent_of_heat": 1.9}, {"branch": 1, "at": "q = (1/3, 1/5, 1/15)", "equivalent_wavevectors": 48, "frequency_cm-1": 37, "speed_km_per_s": 2.7, "lifetime_ps": 3.5, "percent_of_heat": 1.9}, {"branch": 1, "at": "q = (1/15, 1/15, 1/15)", "equivalent_wavevectors": 8, "frequency_cm-1": 13, "speed_km_per_s": 2.2, "lifetime_ps": 19, "percent_of_heat": 1.8}], "heat_capacity_weighted_anharmonic_linewidth_percent_of_frequency": 6.0, "cubic_forces_at_classical_thermal_displacements_percent_of_harmonic": 22, "four_phonon_percent_of_heat_carrying_phonons_scattering": 25, "tunnelling_percent_of_conductivity": 16}, "ground_state": {"method": "r²SCAN", "program": "dft", "energy_above_hull_meV_per_atom": 87, "magnetic_order": "none"}, "notes_on_the_results": {"notes": ["The conductivity would be 34% higher without four-phonon scattering, and 1% higher in the relaxation-time approximation.", "Our own correction for the longest sound waves, which phono3py's mesh samples poorly, gives 6% of the conductivity.", "The grains' walls are taken to scatter every phonon. The conductivity in grains includes 0.27 W/(m K) of tunnelling, which was calculated again with the walls' scattering added to the modes' widths.", "Tunnelling isn't calculated again for the mean values without four-phonon scattering and with one isotope of each element, but is held at 0.27 W/(m K).", "By the fitted force constants, the lowest optical mode at Γ is 108 cm⁻¹, with 50% of its kinetic energy on Ga and 39% on Ir; and the lowest mode of the waves that double the cell, at X, is 42 cm⁻¹, moving the atoms mostly across the wavevector, with 51% of its kinetic energy on Ir and 38% on Ga. A mode can be low because its atoms are heavy, so these shares needn't show which atom is held most loosely.", "At 600 K its phonons are strongly damped. Heat then also shifts their frequencies, which is left out, and can change the value by a third or more.", "A separate calculation of its harmonic spectrum, by frozen waves, found no imaginary mode at its own wavevectors."]}, "run_times": {"this_property": ["Drawing of randomly displaced supercells: 1 s on 4 vCPUs (AMD EPYC).", "r²SCAN single point, 80 runs: from 9 s (16 atoms, 96 k-points) to 49 s (32 atoms, 96 k-points) on 16 vCPUs (AMD EPYC), summing to 25 min.", "r²SCAN single point, 8 runs (16 atoms): from 16 s (4×4×4 k-mesh) to 30 s (72 k-points) on 4 vCPUs (AMD EPYC), summing to 3.3 min.", "phono3py and FourPhonon, phonon Boltzmann transport with three-phonon scattering and randomly sampled four-phonon processes, after a fit of force constants to given forces (4 atoms, 3,375 three-phonon q-points): 1.9 min on 16 vCPUs (AMD EPYC).", "Together these used 7.3 vCPU-hours."]}}